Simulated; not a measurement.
{"material": "I-42d SiO₂(100) on Fm-3m Pd(111)", "what": "A dielectric film's permittivity, and the inverse capacitance of its ideal interface, calculated in r²SCAN+rVV10", "check_against_measurements": "The interface capacitance from this method failed its check against measurements, so it is only an ideal, abrupt interface's and shouldn't be taken for a real device's. On six measured capacitors it did worse than guessing, being about 60 m²/F too low for two of amorphous Al₂O₃, for which sapphire stood in, and from 7 too low to 9 too high for the others. The permittivities were far better than guessing, but also missed the bars that were set beforehand: the static one through a few crystals with soft modes, and the electronic one narrowly.", "cell": {"method": "Both lattices are from r²SCAN+rVV10 in VASP, and the electrode is strained to fit the film. This is the pair's smallest fit, whose faces needn't be those that would grow. The learned potential PET-MAD, with D3's dispersion, relaxed 32 placings and chose the endings and how the two lie. r²SCAN+rVV10 in our DFT code then relaxed the stack to 0.01 eV/Å, within any symmetry that it nearly had, and with the electrode's last 3 Å held where that potential left it. The DFT runs have no spin. It wasn't searched for unstable modes, and nothing tests whether the two would react.", "film": {"bulk_lattice_lengths_A": [4.886, 4.886, 7.298], "atoms": 108, "thickness_between_outer_atoms_A": 21.6, "plane_at_the_interface_before_relaxing": "2 O"}, "electrode": {"bulk_lattice_lengths_A": [3.897, 3.897, 3.897], "atoms": 55, "thickness_between_outer_atoms_A": 9.2, "plane_at_the_interface_before_relaxing": "11 Pd", "strain_in_the_plane": "+2.1% and −3.4%"}, "shortest_distance_across": "2.09 Å, from the electrode's Pd to the film's O"}, "with_frozen_ions": {"method": "r²SCAN+rVV10, with electrons and then holes drawn in by a charged sheet over the film. The ions are frozen.", "program": "our DFT code", "no_value": "The gate changed the filling of the film's own levels by more than our limit, which is 2% of the added carriers, with both electrons and holes. That says nothing of a real stack's leakage, since this functional's gaps are too narrow and the levels may belong to the film's cut faces."}, "bulk_crystal": {"method": "The dielectric response of the film's bulk crystal in r²SCAN+rVV10, along the film's normal, at 0 K and in a fixed cell", "program": "our DFT code", "known_error": "Against measurements, the electronic value was 5% too high on average (41 crystals). The static one was a median of 5% off (43), but up to 60% too high where a mode is soft, and over three times too high in rutile.", "pressure_at_this_lattice_GPa": -0.3, "static_permittivity": 3.75, "electronic_permittivity": 2.2}, "structure": {"about": "As relaxed above. The first 108 atoms are the film's.", "cell_in_the_plane_A": [[0.0, 7.298], [-9.771, 0.0]], "symbols": "O O Si Si O O O O Si Si O O O O Si Si O O O O Si Si O O O O Si Si O O O O Si Si O O O O Si Si O O O O Si Si O O O O Si Si O O O O Si Si O O O O Si Si O O O O Si Si O O O O Si Si O O O O Si Si O O O O Si Si O O O O Si Si O O O O Si Si O O O O Si Si O O Pd Pd Pd Pd Pd Pd Pd Pd Pd Pd Pd Pd Pd Pd Pd Pd Pd Pd Pd Pd Pd Pd Pd Pd Pd Pd Pd Pd Pd Pd Pd Pd Pd Pd Pd Pd Pd Pd Pd Pd Pd Pd Pd Pd Pd Pd Pd Pd Pd Pd Pd Pd Pd Pd Pd", "positions_A": "-3.24 4.50 38.19; -1.23 6.39 37.57; -2.54 5.38 37.18; -5.03 7.05 36.67; -3.55 6.61 36.51; -0.56 0.96 35.76; -1.91 4.74 35.78; -3.65 2.80 35.12; -4.88 1.95 34.56; -2.44 3.77 34.63; -1.22 2.86 34.08; -3.01 4.65 33.39; -4.40 1.02 33.34; -1.23 6.47 32.69; -2.46 5.55 32.18; -0.02 7.37 32.12; -3.67 6.46 31.63; -0.54 0.93 30.86; -1.92 4.61 30.99; -3.70 2.80 30.26; -0.04 1.89 29.66; -2.48 3.73 29.75; -1.27 2.83 29.18; -3.02 4.70 28.59; -4.37 1.06 28.42; -1.24 6.46 27.77; -2.48 5.53 27.32; -4.89 0.10 27.22; -3.68 6.44 26.74; -0.53 0.87 25.90; -1.97 4.49 26.19; -3.71 2.79 25.18; -0.01 1.89 24.77; -2.45 3.74 24.85; -1.23 2.84 24.29; -2.85 4.85 23.76; -4.55 1.00 23.44; -1.14 6.59 22.73; -2.36 5.59 22.42; -4.90 -0.05 22.26; -3.57 6.46 21.82; -0.22 1.03 20.93; -1.92 4.46 21.34; -3.91 2.81 20.72; -0.19 1.98 19.62; -2.67 3.68 20.15; -1.62 2.69 19.42; -3.28 4.75 19.11; -4.35 1.41 18.55; -1.44 6.32 18.07; -2.78 5.46 17.75; -4.94 0.50 17.32; -3.92 6.50 17.25; -2.58 4.32 16.62; -8.12 4.53 38.25; -6.12 6.40 37.58; -7.42 5.38 37.21; -0.15 7.02 36.66; -8.44 6.59 36.50; -5.44 0.98 35.78; -6.79 4.70 35.83; -8.54 2.79 35.13; -9.77 1.93 34.56; -7.33 3.76 34.66; -6.11 2.86 34.09; -7.91 4.68 33.45; -9.27 1.02 33.32; -6.12 6.47 32.69; -7.35 5.54 32.20; -4.91 7.37 32.13; -8.56 6.45 31.63; -5.43 0.95 30.87; -6.82 4.55 31.05; -8.58 2.78 30.22; -4.91 1.91 29.68; -7.36 3.72 29.78; -6.14 2.83 29.19; -7.88 4.75 28.65; -9.30 1.04 28.39; -6.12 6.52 27.81; -7.33 5.56 27.37; -0.02 0.05 27.20; -8.55 6.42 26.76; -5.41 0.96 25.95; -6.79 4.50 26.27; -8.59 2.77 25.42; -4.96 1.89 24.71; -7.38 3.73 24.98; -6.20 2.86 24.31; -7.93 4.84 23.94; -9.21 1.12 23.47; -6.00 6.20 22.79; -7.39 5.42 22.53; 0.13 0.16 22.24; -8.44 6.45 21.88; -5.45 0.71 20.94; -7.19 4.14 21.57; -8.87 3.16 19.77; -5.01 1.90 19.94; -7.41 3.79 20.02; -6.32 2.72 19.54; -7.21 5.17 19.22; -9.63 1.10 18.29; -6.38 7.26 17.88; -7.17 5.84 17.77; -0.23 7.14 17.35; -8.73 6.10 17.36; -6.46 4.90 16.67; -5.98 4.55 6.00; -7.09 3.47 8.27; -4.64 5.70 10.51; -5.73 4.58 12.76; -5.91 6.16 14.96; -4.20 2.56 6.00; -5.31 1.48 8.27; -2.86 3.69 10.51; -3.96 2.58 12.80; -4.15 4.15 15.00; -5.09 7.20 6.00; -6.20 6.12 8.27; -3.75 1.04 10.53; -4.86 7.26 12.79; -5.04 1.49 15.25; -1.54 3.22 6.00; -2.65 2.14 8.27; -0.20 4.36 10.51; -1.30 3.26 12.76; -1.46 4.91 14.96; -2.43 0.57 6.00; -3.54 6.78 8.27; -1.09 1.70 10.53; -2.16 0.62 12.80; -2.37 2.19 15.08; -3.32 5.21 6.00; -4.43 4.13 8.27; -1.97 6.36 10.53; -3.08 5.26 12.73; -3.23 6.89 15.00; -8.65 3.89 6.00; -9.75 2.80 8.27; -7.30 5.03 10.52; -8.40 3.94 12.77; -8.63 5.52 14.98; -9.53 1.23 6.00; -0.87 0.15 8.27; -8.18 2.38 10.52; -9.27 1.29 12.78; -9.48 2.85 15.04; -0.65 5.88 6.00; -1.76 4.79 8.27; -9.08 7.02 10.52; -0.41 5.92 12.77; -0.59 0.26 15.14; -6.87 1.90 6.00; -7.98 0.81 8.27; -5.52 3.03 10.54; -6.60 1.97 12.86; -6.82 3.47 15.11; -7.76 6.54 6.00; -8.87 5.46 8.27; -6.41 0.40 10.54; -7.51 6.60 12.75; -7.71 0.87 15.06"}, "run_times": ["structure search with the learned potential PET-MAD and D3 (163 atoms): 497 s on 16 vCPUs (AMD EPYC).", "r²SCAN+rVV10 relaxation of the stack in our DFT code (163 atoms): 945 s on 32 vCPUs (AMD EPYC).", "r²SCAN+rVV10 gating of the stack with frozen ions in our DFT code, 2 runs (163 atoms): 602 to 612 s each on 32 vCPUs (AMD EPYC).", "r²SCAN+rVV10 dielectric response of the bulk crystal in our DFT code (6 atoms): 30 s on 16 vCPUs (AMD EPYC)."]}